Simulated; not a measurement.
{"formula": "MgAu14Ge", "space_group": "Amm2", "property": "relaxed structure and formation energy", "method": {"name": "r²SCAN", "program": "dft", "known_error": "On alloys and other crystals with few anions or none in our tests, it missed measured formation enthalpies by 0.05 eV per atom and volumes by 1.5% on average. Its competing phases and elements may have used any of our builds. Put on one zero, their energies agreed within 0.13 meV per atom in nine of ten, but about one magnetic run in fifty ended in another state."}, "notes": ["A learned potential took the relaxation's first steps, and DFT finished it. No distortion of lower symmetry was looked for, except any that an order of spins or orbitals brings, so the crystal may be unstable against one.", "The values with spin–orbit coupling rest on a further run, with no atom moved. All the others leave it out.", "The hull is built from a list of measured and predicted phases of these elements, in the same method. Most of those were relaxed by a learned potential and then loosely by DFT, which in a few left the potential's cell as it was.", "In our tests the cohesive energies of 22 transition metals missed by 0.4 eV per atom on average, and a compound carries its elements' errors in proportion.", "The states at the Fermi level are averaged over about 0.1 eV.", "A label such as Au1 counts that element's sites, in the structure's order.", "The formation energy is relative to hcp Mg, fcc Au and diamond Ge.", "Our list of phases has no other structure of this formula, so none was compared."], "structure": {"cell": {"a": 9.518, "b": 5.863, "c": 10.05}, "sites": [["Mg", "2a", 0, 0, 0], ["Au", "2b", 0.5, 0, 0.005], ["Au", "2b", 0.5, 0, 0.5052], ["Au", "4c", 0.2462, 0, 0.1703], ["Au", "4c", 0.2536, 0, 0.674], ["Au", "4d", 0, 0.2465, 0.746], ["Au", "4e", 0.5, 0.2472, 0.2566], ["Au", "8f", 0.2429, 0.2506, 0.4238], ["Ge", "2a", 0, 0, 0.4923]], "relaxed_in": "r²SCAN", "before_relaxation": {"source": "a calculated one from the Alexandria database", "space_group": "Amm2", "cell": {"a": 9.628, "b": 6.234, "c": 9.668}, "sites": [["Mg", "2a", 0, 0, 0], ["Au", "2b", 0.5, 0, 0.0056], ["Au", "2b", 0.5, 0, 0.5093], ["Au", "4c", 0.2449, 0, 0.1822], ["Au", "4c", 0.2524, 0, 0.6888], ["Au", "4d", 0, 0.2471, 0.7505], ["Au", "4e", 0.5, 0.2445, 0.258], ["Au", "8f", 0.2436, 0.2482, 0.437], ["Ge", "2a", 0, 0, 0.4958]]}}, "values": {"formation_energy_eV_per_atom": -0.049, "energy_above_hull_meV_per_atom": 57, "cohesive_energy_eV_per_atom": 3.39, "band_gap_eV": 0.0, "states_at_fermi_level_per_eV_per_atom": 0.33, "unenhanced_sommerfeld_coefficient_mJ_per_K2_per_mol_of_atoms": 0.77, "density_g_per_cm3": 16.9, "volume_Å3_per_atom": 17.53, "magnetic_order": "none", "formation_energy_with_spin_orbit_eV_per_atom": -0.05, "band_gap_with_spin_orbit_eV": 0.0, "states_at_fermi_level_with_spin_orbit_per_eV_per_atom": 0.35, "dimensions_of_bonding": 3, "is_polar": true, "nearest_neighbours_Å": {"Au–Ge": 2.82, "Mg–Au": 2.84, "Au–Au": 2.88}, "neighbours": {"Mg": "10 Au at 2.84 to 2.93 Å and 2 Ge at 2.93 Å [anticuboctahedron]", "Au1, Au2 and Au6": "12 Au at 2.89 to 2.97 Å [anticuboctahedron]", "Au3": "11 Au at 2.88 to 2.95 Å and 1 Mg at 2.90 Å [anticuboctahedron]", "Au4": "11 Au at 2.89 to 2.93 Å and 1 Ge at 3.03 Å [anticuboctahedron]", "Au5": "8 Au at 2.88 to 2.97 Å, 2 Mg at 2.88 and 2.93 Å and 2 Ge at 2.89 and 2.93 Å [anticuboctahedron]", "Au7": "1 Ge at 2.82 Å, 1 Mg at 2.84 Å and 10 Au at 2.88 to 2.97 Å", "Ge": "10 Au at 2.82 to 3.03 Å and 2 Mg at 2.93 Å [anticuboctahedron]"}, "lowest_mixture_of_other_formulas": [{"formula": "MgAu10", "space_group": "C2/m", "share_of_atoms": 0.688, "formation_energy_eV_per_atom": -0.155, "structure_is_by_analogy": true}, {"formula": "Au", "share_of_atoms": 0.25}, {"formula": "Ge", "share_of_atoms": 0.062}], "energy_above_that_mixture_meV_per_atom": 57}, "notes_on_the_results": {"notes": ["No lower state came from starting with parallel spins."]}, "run_times": {"relaxation_and_ground_state": ["The learned potential PET-MAD, first guess at the structure, which DFT may not use (16 atoms): 18 s on 4 vCPUs (Intel Xeon).", "r²SCAN single point, 2 runs (16 atoms): 44 s (32 k-points, spin-polarised) and 47 s (120 k-points, light settings) on 4 vCPUs (Intel Xeon).", "r²SCAN single point, 3 runs (16 atoms): from 21 s (120 k-points, spin-polarised, light settings) to 89 s (864 k-points) on 16 vCPUs (Intel Xeon), summing to 2.2 min.", "r²SCAN relaxation, 2 runs (16 atoms): 13 s (144 k-points, 5 steps) and 2.6 min (864 k-points, 6 steps) on 16 vCPUs.", "r²SCAN single point with band energies (16 atoms, 180 k-points, bands at 154 k-points): 94 s on 16 vCPUs (Intel Xeon).", "r²SCAN single point with density of states (16 atoms, 75 k-points, 600-point k-mesh for the density of states): 44 s on 16 vCPUs (Intel Xeon).", "r²SCAN+SOC single point with density of states (16 atoms, 75 k-points, 600-point k-mesh for the density of states): 1.9 min on 16 vCPUs (Intel Xeon).", "Together these used 2.6 vCPU-hours."]}}